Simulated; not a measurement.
{"film": "amorphous InGaZnO₄ of low density (5.24 g/cm³)", "defect": "one added H", "method": "Plane-wave PAW DFT in VASP 6.6.1, with the potentials In_d, Ga_d_GW, Zn, O and H, at 450 eV, in a periodic amorphous cell of about 72 metal atoms, made self-consistent at the one k-point (¼, ¼, ¼). Each run begins with a rough one in PBEsol, which in a charged cell gives a BRMIX warning, as it starts from neutral atoms. Every run is a single point at a structure that r²SCAN relaxed in our DFT code, in a cell that a learned potential had quenched. A defect's structure is a minimum from a search about one site. It needn't be the lowest there, nor its charge the stable one. The cell has one defect for about 100 O, and a uniform background cancels any charge. Its O are matched to the perfect film's by the least movement, which also names any vacant site, and a distance from the defect is from the nearest of that site and its H. r²SCAN and LAK are meta-GGAs, and HSE06 is a screened hybrid. A shift is a core electron's binding energy, as XPS sees it, less its element's mean in the perfect cell. An initial-state shift has no hole, and is that of the depth of r²SCAN's 1s level, for the metals too. A shift with the hole comes from the cost in total energy of taking an electron from one atom's O 1s, In 3d, Ga 2p or Zn 2p shell and out of the cell, while the valence electrons relax, without spin, and the atoms and the other core electrons are held. That cost less the 1s level's depth is set against its mean over eight O, or two atoms of that metal, drawn at random from the perfect cell, and the difference is added to the initial-state shift. A defect's cell is aligned with the perfect one on the levels of the half of the atoms that lie furthest from the defect. The atoms described are any hydroxyl's O, the nearest metal to any H on metal and, where electrons are trapped, the nearby metal or pair of metals whose spheres gain most s electrons in r²SCAN. Beside an H, those must also match the metals that hold the electrons in our DFT code. If that leaves no O or no metal, the most changed one is added, which is that within 4 Å whose 1s level the defect moves most, up or down. In, Ga and Zn count as bonded to O within 2.65, 2.35 and 2.5 Å, and to H within 2.45, 2.2 and 2.25, and H to O within 1.3.", "film's_making": "The film is modelled by 8 cubic, periodic and stoichiometric cells of 168 atoms, with no surface and no hydrogen of their own. A learned potential cooled each from a melt, at 10 K/ps from 1,900 to 700 K, in a swollen box that it then released, which left it less dense, with wider voids. r²SCAN relaxed the cells to zero pressure, though a cube keeps a shear stress of about 1 GPa, and aged them: it put a vacancy (neutral, and +2) or a proton at each O, or a hydride beside each metal atom, relaxed, undid that and relaxed again, and kept any form that was over 0.04 eV lower with no O–O or metal–metal bond. A wider search can still find lower ones. A sputtered or ALD film isn't made so, and its structure may differ.", "known_errors": "An initial-state shift can have the wrong sign beside a defect: in our first 450 or so defects, r²SCAN's hole added 0.4 to 1.0 eV at a hydroxyl, and took 0.3 to 1.0 eV from a metal with trapped electrons, 0.2 ± 0.1 from a hydride's metal and 0.1 ± 0.2 from an O beside a vacancy. Beside a charged defect that was alone, with no free carriers, the shifts would be roughly 0.2 eV higher for each positive charge and lower for each negative one, which can be 100% of them, and that isn't added. The few drawn atoms leave the zero of the shifts with a hole unsure by about 0.04 eV, or 8% of a shift of 0.5 eV. In five defects' cells, a cutoff of 600 eV or four k-points moved r²SCAN's shifts by at most 0.01 eV, or 2% of their mean size. Between gases, such shifts were within about 5% of those of PySCF with all electrons, though each metal had only two or three gases. No larger cell was tried, and no second code has repeated a film.", "lab_check": "Against hydroxyls' measured O 1s shifts in eight crystalline hydroxides and oxyhydroxides, r²SCAN's were 14% (0.16 eV) off on average, mostly too small, which passes our bar of 25%. LAK's and HSE06's were 12% off. In amorphous InGaZnO₄, ZnGa₂O₄ and ZnAl₂O₄, seven separations of O 1s from a metal's line, less the same in that metal's own oxide, were 92% (0.23 eV) off in r²SCAN, which misses that bar, though the sources themselves scatter by 0.1 to 0.3 eV. The shifts of metal–metal bonds in GaSe and InSe had the right sign and were 33% too small, but are too few for a test. No shift at a vacancy or a hydride was checked.", "series": "XPS shifts: added H atoms in amorphous InGaZnO₄ of low density (5.24 g/cm³)", "cell": {"name": "cell 1, site 167", "atoms_with_no_defect": "In24 Ga24 Zn24 O96", "side_Å": 13.43, "film's_density_g/cm³": 5.24}, "charge": "+1", "hydrogen_is": "a hydroxyl", "atoms_within_4_Å_of_the_defect_or_described_below,_by_their_numbers_in_this_cell,_xyz_in_Å": "H 168: 0.00 0.00 0.00; O 99: -0.47 0.36 -0.77; O 97: 2.04 0.95 -0.39; In 22: 1.30 0.43 -2.22; O 159: -0.87 -2.51 -0.01; In 0: -1.58 -1.39 -1.65; In 18: -2.13 1.70 -0.17; Zn 67: 1.09 2.51 0.08; O 167: -2.15 -0.05 2.24; O 73: -3.10 -0.17 -0.69; O 145: -0.65 3.12 0.47; O 134: 0.02 -1.18 -3.05; Zn 51: -0.81 -0.84 3.45; O 80: 0.46 -2.16 2.91; In 3: 0.36 -3.45 1.26; O 85: -2.05 2.73 -1.93; O 104: 2.81 -0.92 -2.59", "atoms": [{"line": "O 1s of atom 99", "is": "a hydroxyl's O", "neighbours_(and_how_many_O_each_metal_has)": "In at 2.22 Å (5 O), In at 2.25 Å (6 O), In at 2.30 Å (5 O); H at 0.969 Å", "from_the_defect_Å": 0.97, "in_the_perfect_film": "In at 2.07 Å (5 O), In at 2.11 Å (5 O), In at 2.12 Å (6 O)", "moved_from_there_Å": 0.39, "initial-state_shift_in_r²SCAN_eV": 1.15, "of_which_the_change_from_the_perfect_film_eV": 1.9, "shift_with_the_hole_eV": {"r²SCAN": 1.84, "LAK": 1.96, "HSE06": 1.89}}, {"line": "In 3d of atom 22", "is": "the most changed metal within 4 Å", "neighbours": "O at 2.05, 2.05, 2.06, 2.21 and 2.30 Å; nearest metal Zn at 3.12 Å", "from_the_defect_Å": 2.61, "in_the_perfect_film": "O at 2.06, 2.08, 2.09, 2.11 and 2.23 Å; nearest metal Zn at 3.01 Å", "moved_from_there_Å": 0.1, "initial-state_shift_in_r²SCAN_eV": 0.02, "of_which_the_change_from_the_perfect_film_eV": 0.58, "shift_with_the_hole_eV": {"r²SCAN": 0.1, "LAK": 0.05, "HSE06": 0.12}}], "other_atoms_within_4_Å": {"columns": "the atom (and its neighbours), its distance from the defect in Å, its initial-state shift in r²SCAN, and the change in that from the perfect film, in eV", "rows": ["O 97 (In2Zn) 2.28 -0.20 0.35", "O 159 (In3) 2.66 -0.08 0.12", "In 0 (6 O) 2.68 0.16 0.45", "In 18 (5 O) 2.73 0.31 0.49", "Zn 67 (4 O, was 3 O) 2.74 0.45 0.12", "O 167 (InGaZn) 3.10 0.61 0.16", "O 73 (In3Ga) 3.18 0.63 0.28", "O 145 (InZn3) 3.22 0.58 0.20", "O 134 (In3Zn) 3.27 0.42 0.35", "Zn 51 (4 O) 3.64 0.58 0.07", "O 80 (InGaZn) 3.65 0.42 0.03", "In 3 (5 O) 3.69 0.39 0.02", "O 85 (InZn2) 3.92 -0.51 0.23", "O 104 (In2Ga) 3.93 -0.45 0.17"]}, "initial-state_shifts_in_r²SCAN_of_the_cell's_95_O_other_than_a_hydroxyl's": {"mean_change_from_the_perfect_film_of_the_9_within_4_Å_eV": 0.21, "greatest_eV": {"here": 0.74, "at_the_same_sites_in_the_perfect_film": 0.74}, "number_over_+0.8_eV": {"here": 0, "at_the_same_sites_in_the_perfect_film": 0}}, "rough_addition_to_the_shifts_beside_the_defect_if_it_were_alone,_with_no_background_or_free_carriers,_as_a_point_charge_in_the_film's_calculated_static_permittivity_eV": 0.25, "mean_seconds_for_one_hole_on_16_vCPUs,_with_the_last_two_starting_from_r²SCAN's_orbitals": {"the start in PBEsol": 338, "r²SCAN": 532, "LAK": 570, "HSE06": 2873}, "run_times": ["r²SCAN ground state, with core levels and field gradients, in VASP, 2 runs (168 to 169 atoms): 754 to 1,159 s each on 16 vCPUs (AMD EPYC).", "single points with a core hole in r²SCAN, then LAK, then HSE06, in VASP, 2 runs (169 atoms): 3,650 to 4,981 s each on 16 vCPUs (AMD EPYC).", "LAK ground state, with core levels and field gradients, in VASP (169 atoms): 902 s on 16 vCPUs (Intel Xeon).", "HSE06 ground state, with core levels and field gradients, in VASP (169 atoms): 3,423 s on 16 vCPUs (AMD EPYC)."]}